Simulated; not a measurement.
{"formula": "Ti3VSe6", "space_group": "R-3", "property": "magnetic moments under pressure", "method": {"name": "r²SCAN, from cells of slightly less and more volume with the shape and atoms relaxed, at 0 K", "program": "dft", "known_error": "In our tests of r²SCAN on three strongly magnetic metals, the net moment's fall with pressure was within 12% of the measured one in two of them, but three times too small in YFe₂, and in 29 crystals whose d ln m/d ln V was 1 or more, another meta-GGA found no magnetic order in half, and typically differed by a factor of two in the rest."}, "notes": ["The remaining notes are on the crystal's structure and ground state.", "Without a U, r²SCAN can turn an insulating sulfide or selenide with moments into a metal, as r²SCAN did GaV₄S₈ in our tests, though most such metals had no gap in HSE06 either.", "r²SCAN can give a metal moments that are too large, or that the real one lacks, and can choose the wrong order."], "values": {"log_moment_slope_with_log_volume": 2.13, "hydrostatic_bulk_modulus_GPa": 55.7}, "structure": {"cell": {"a": 6.246, "c": 18.297}, "sites": [["Ti", "3a", 0, 0, 0], ["Ti", "6c", 0, 0, 0.3331], ["V", "3b", 0, 0, 0.5], ["Se", "18f", -0.0006, 0.3345, 0.4168]], "relaxed_in": "r²SCAN", "starting_structure": "a calculated one from the Open Quantum Materials Database"}, "ground_state": {"method": "r²SCAN", "program": "dft", "energy_above_hull_meV_per_atom": 1, "magnetic_order": "ferrimagnetic"}, "notes_on_the_results": {"notes": ["With 2% less and more volume (steps of 0.02 in ln V), and the shape and atoms relaxed, in the same magnetic order, the pressure changes by +1.16 and −1.07 GPa, which is a bulk modulus of 55.7 GPa. Each 1% of volume changes a by 0.28% and c by 0.44%.", "The integral of the spin density's size, which is 0.44 μB per atom, changes by −4.90% when squeezed and by +3.62% when stretched, so d ln m/d ln V is 2.13. The net moment changes by +0.068 and −0.028 μB per formula unit."]}, "run_times": {"this_property": ["r²SCAN relaxation in a fixed cell, 5 runs (10 atoms, 448 k-points, spin-polarised): from 16 s (1 step) to 38 s (4 steps) on 16 vCPUs (AMD EPYC), summing to 2.4 min."]}}